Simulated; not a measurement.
{"formula": "LaBiS3", "space_group": "P2_1/m", "property": "refractive index and optical absorption", "method": {"name": "r²SCAN with spin–orbit coupling, by independent particles, with the shift that would give HSE06's gap without the coupling, and without excitons, local fields or phonons", "program": "dft", "known_error": "In our tests it missed 15 measured gaps of compounds of Tl, Pb or Bi by 0.4 eV on average, mostly too low, and eight refractive indices were 4% too high."}, "notes": ["Each transition is smeared by 0.1 eV, which limits how well an onset is placed.", "r²SCAN misplaces the f levels of La, so the transitions from or to them are unreliable.", "The remaining notes are on the crystal's structure and ground state.", "Without spin–orbit coupling, the gap in r²SCAN+rVV10 of a compound of Pb, Bi or Po can be far wider than the real one, as it is in PbTe and Bi₂Te₃.", "With spin–orbit coupling a gap in r²SCAN+rVV10 is usually too narrow, so it needn't be nearer the real one than the gap without."], "caution": "Some of these results are doubtful; see the notes after them.", "structure": {"cell": {"a": 11.277, "b": 4.037, "c": 22.268, "beta": 102.66}, "sites": [["La", "2e", 0.0904, 0.25, 0.3647], ["La", "2e", 0.1973, 0.25, 0.036], ["La", "2e", 0.3106, 0.25, 0.233], ["La", "2e", 0.6901, 0.25, 0.2635], ["Bi", "2e", 0.0288, 0.25, 0.851], ["Bi", "2e", 0.1738, 0.25, 0.5558], ["Bi", "2e", 0.4444, 0.25, 0.9163], ["Bi", "2e", 0.5339, 0.25, 0.5877], ["S", "2e", 0.0433, 0.25, 0.2305], ["S", "2e", 0.1225, 0.25, 0.6689], ["S", "2e", 0.2534, 0.25, 0.8184], ["S", "2e", 0.3611, 0.25, 0.4625], ["S", "2e", 0.4574, 0.25, 0.1361], ["S", "2e", 0.4967, 0.25, 0.7261], ["S", "2e", 0.6535, 0.25, 0.0096], ["S", "2e", 0.6645, 0.25, 0.3962], ["S", "2e", 0.7509, 0.25, 0.6753], ["S", "2e", 0.7911, 0.25, 0.8633], ["S", "2e", 0.9131, 0.25, 0.5414], ["S", "2e", 0.9481, 0.25, 0.0518]], "relaxed_in": "r²SCAN+rVV10", "starting_structure": "a guess, made by putting other elements into another crystal's structure, and relaxing or resizing it with learned potentials"}, "values": {"refractive_index_at_long_wavelengths": 3.17, "electronic_permittivity": 10.0, "refractive_index_at_589_nm": 3.84, "refractive_index_at_589_nm_by_polarisation": {"at 24° from c": 3.79, "along b": 3.79, "at 36° from a": 3.93}, "birefringence_at_long_wavelengths": 0.07, "birefringence_at_589_nm": 0.135, "abbe_number": null, "onset_of_direct_absorption_at_1_per_μm_eV": 1.69, "onset_above_band_gap_eV": 0.2, "onset_of_direct_absorption_at_10_per_μm_eV": 2.19, "direct_absorption_at_589_nm_per_μm": 9.3, "efficiency_of_an_ideal_solar_cell_0.5_μm_thick_by_direct_absorption_percent": 26.4}, "ground_state": {"method": "r²SCAN+rVV10", "program": "dft", "energy_above_hull_meV_per_atom": 0, "magnetic_order": "none"}, "notes_on_the_results": {"notes": ["Every transition is moved up by 0.37 eV, which without the coupling would make the least direct gap 1.97 eV, as in HSE06. The coupling narrows r²SCAN's least direct gap by 0.43 eV, to 1.18 eV, which the shift makes 1.54 eV. It narrows r²SCAN's band gap by 0.40 eV, and the same change turns the 1.88 eV in HSE06 into 1.49 eV.", "Some polarisation reaches 1 per μm at 1.55 eV, and at 1.76 eV all of them do, a spread of 0.21 eV. The first polarisation lies at 25° from c and the last at 23° from a, 79° apart. In between, the strongest absorption falls back to 1.3 per μm, at 1.71 eV.", "Up to 9 eV, the mean ε₂, smoothed by 0.1 eV, has a peak of 12 at 4.6 eV.", "Light of 589 nm lies above the direct gap, so the index there is the real part of a complex one, which we haven't tested and which can change fast with the wavelength. The mean index rises by 0.1340 from 656 to 486 nm, for an Abbe number of 21.2, which doesn't count, since the crystal absorbs at or near those wavelengths.", "Sunlight (AM1.5G) offers 29.5 mA/cm² above the band gap of 1.49 eV, of which a film 500 nm thick on a mirror, with no reflection at its front, absorbs 24.2 by direct transitions. With only the radiative loss of a perfect absorber with that gap, a film's efficiency would be 26.4%.", "Without the coupling, by the same functional and shift, absorption would reach 1 per μm at 2.25 eV, which is 0.37 eV above its band gap of 1.88 eV; the spread between polarisations would be 0.18 eV; at 589 nm the absorption would be 0.12 per μm and the index 3.48; a film's efficiency would be 15.1%.", "The remaining notes are on the crystal's structure and ground state.", "Learned potentials relaxed some other structures of this formula and put them higher, and DFT didn't calculate them, so one may still be lower.", "The ground state's band edges weren't searched for again with spin–orbit coupling, so its gap with that may be too wide."]}, "run_times": {"this_property": ["r²SCAN single point (40 atoms, 10 k-points): 36 s on 4 vCPUs (Intel Xeon).", "r²SCAN single point (40 atoms, 48 k-points): 15 s on 16 vCPUs (AMD EPYC).", "r²SCAN single point with band energies, 2 runs (40 atoms, 10 k-points): 21 s (bands at 27 k-points) and 25 s (bands at 43 k-points) on 16 vCPUs (AMD EPYC).", "HSE06 single point with band energies (40 atoms, 6 k-points, bands at 10 k-points): 2.2 min on 32 vCPUs (Intel Xeon).", "r²SCAN+SOC single point with band energies (40 atoms, 10 k-points, with a search for the band edges over many further k-points): 52 s on 16 vCPUs (AMD EPYC).", "r²SCAN+SOC single point with independent-particle optics (40 atoms, 18 k-points, 144-point k-mesh for the optics, 904 bands): 14 min on 16 vCPUs (AMD EPYC).", "r²SCAN single point with independent-particle optics, 2 runs (40 atoms, 452 bands): 69 s (21 k-points, k·p interpolation between the k-points) and 93 s (18 k-points, 144-point k-mesh for the optics) on 16 vCPUs (AMD EPYC).", "Together these used 6.1 vCPU-hours."]}}